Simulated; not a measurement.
{"formula": "C10H18O4", "space_group": "P-1", "property": "orbital make-up of the electronic states", "method": {"name": "r²SCAN+rVV10, with Löwdin's projections of the states", "program": "our DFT code", "known_error": "In our tests on 61 crystals, our DFT code and VASP agreed within 0.05 eV on a centre and 1 point on a share nine times in ten, but another choice of orbitals often changes a share by 10 to 60% of itself, and typically moves a centre by 0.1 eV, or by 0.3 for an early metal's d and 0.7 for a metal's p."}, "notes": ["Our DFT code projects the states on free atoms' orbitals, made orthogonal by Löwdin's method, and our own script averages over energy, so counts and shares are approximate.", "A shell's centre is the mean energy of the middle 80% of its filled states, over all its element's atoms, and its marks are the means around their 10% and 90% points. Its count includes its share of the bonds, so a formally empty shell has one too.", "What a shell has below the lowest energy that is counted, as in the 2s bands of N, O and F, is left out, so its count can be short.", "Energies are from the valence-band top, and states are counted down to −12 eV. A shell may have gaps between its marks, so its centre is a mean and needn't be a level. Weight in a distant band can pull a mark far out, and the centre too.", "The shares of the highest filled and the lowest empty state are means over any states that are degenerate with them. Those within 0.3 eV can differ, since a flatter band nearby can outweigh that state.", "The rest of the states lies in shells that aren't named, such as most elements' outer s, or in no orbital, as between the atoms.", "The remaining notes are on the crystal's structure and ground state.", "In a crystal of molecules, the gap in r²SCAN+rVV10 was typically 35 to 45% narrower than by G₀W₀ in our tests."], "values": {"filled_shells": {"C 2p": {"electrons_per_atom": 2.8, "centre_eV": -3.85, "lower_mark_eV": -7.6, "upper_mark_eV": -1.5}, "H 1s": {"electrons_per_atom": 0.7, "centre_eV": -4.02, "lower_mark_eV": -9.3, "upper_mark_eV": -1.4}, "O 2p": {"electrons_per_atom": 4.5, "centre_eV": -3.0, "lower_mark_eV": -7.2, "upper_mark_eV": -0.1}}, "shares_within_0.3_eV_of_the_valence_band_top_percent": {"O 2p": 83, "C 2p": 12, "H 1s": 2, "the rest": 3}, "shares_within_0.3_eV_of_the_conduction_band_bottom_percent": {"C 2p": 50, "O 2p": 33, "H 1s": 11, "the rest": 6}, "shares_of_the_highest_filled_state_percent": {"O 2p": 87, "C 2p": 10, "H 1s": 1, "the rest": 2}, "shares_of_the_lowest_empty_state_percent": {"C 2p": 49, "O 2p": 32, "H 1s": 12, "the rest": 7}}, "structure": {"cell": {"a": 4.222, "b": 7.731, "c": 8.593, "alpha": 113.41, "beta": 89.92, "gamma": 98.31}, "sites": [["C", "2i", 0.0313, 0.4939, 0.0842], ["C", "2i", 0.1892, 0.3251, 0.0644], ["C", "2i", 0.2366, 0.0974, 0.359], ["C", "2i", 0.323, 0.1311, 0.2019], ["C", "2i", 0.3614, 0.2669, 0.5232], ["H", "2i", -0.024, 0.0595, 0.3559], ["H", "2i", 0.1883, 0.5121, 0.8502], ["H", "2i", 0.1914, 0.6215, 0.1691], ["H", "2i", 0.2561, 0.3925, 0.5357], ["H", "2i", 0.241, 0.0064, 0.0858], ["H", "2i", 0.3048, 0.2352, 0.6339], ["H", "2i", 0.3376, 0.9712, 0.35], ["H", "2i", 0.378, 0.6948, 0.474], ["H", "2i", 0.4184, 0.8293, 0.8003], ["O", "2i", 0.1689, 0.2885, 0.2041], ["O", "2i", 0.3236, 0.2337, 0.9402]], "relaxed_in": "r²SCAN+rVV10", "starting_structure": "a measured one from the Crystallography Open Database"}, "ground_state": {"method": "r²SCAN+rVV10", "program": "our DFT code", "energy_above_hull_meV_per_atom": 116, "magnetic_order": "none"}, "notes_on_the_results": {"notes": ["The remaining notes are on the crystal's structure and ground state.", "Its volume ends 7% smaller than in the measured structure from which it began. The calculation leaves out thermal and zero-point expansion."]}, "run_times": {"this_property": ["Our DFT code, r²SCAN+rVV10 single point with density of states (32 atoms, 96 k-points, 728-point k-mesh for the density of states): 42 s on 16 vCPUs (AMD EPYC)."]}}